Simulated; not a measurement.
{"formula": "C20H13I", "space_group": "R-3", "property": "spin–orbit splittings at the band edges", "method": {"name": "r²SCAN with spin–orbit coupling", "program": "dft", "known_error": "In our tests on 11 semiconductors with no atom heavier than tellurium, r²SCAN's split-off energies were typically 5% under the measured ones (in Carrier and Wei, arXiv:cond-mat/0403409), while its gaps are usually too narrow, and its spin splittings have had only one test against measurement (Sakano et al., arXiv:1205.3005)."}, "notes": ["The bands, and so the gap, were made self-consistent with spin–orbit coupling, with no atom moved.", "The crystal has an inversion, which with time reversal keeps every level twofold, so no band's spins are split.", "Coordinates of k are in the reciprocal axes of the conventional cell.", "The remaining notes are on the crystal's structure and ground state.", "In a crystal of molecules, the gap in r²SCAN+rVV10 was typically 35 to 45% narrower than by G₀W₀ in our tests."], "structure": {"cell": {"a": 11.664, "c": 17.554}, "sites": [["C", "6c", 0, 0, 0.1291], ["C", "6c", 0, 0, 0.2761], ["C", "18f", 0.0017, 0.1205, 0.1628], ["C", "18f", 0.0031, 0.1226, 0.2426], ["C", "18f", 0.0029, 0.2228, 0.1221], ["C", "18f", 0.0012, 0.3455, 0.9067], ["C", "18f", 0.0077, 0.3294, 0.1609], ["C", "18f", 0.0083, 0.2286, 0.2812], ["H", "6c", 0, 0, 0.067], ["H", "18f", 0.0002, 0.2193, 0.0602], ["H", "18f", 0.0088, 0.4102, 0.1299], ["H", "18f", 0.0113, 0.2313, 0.3429], ["H", "18f", 0.0162, 0.4159, 0.27], ["I", "6c", 0, 0, 0.3992]], "relaxed_in": "r²SCAN+rVV10", "starting_structure": "a measured one from the Crystallography Open Database"}, "values": {"r²SCAN_gap_without_the_coupling_eV": 3.28, "r²SCAN_gap_with_the_coupling_eV": 3.28, "valence_top_at": "near k = (0.75, −0.37, 0.13)", "conduction_bottom_at": "near k = (0, 0.42, 0.08)", "valence_spin_splitting_meV": 0, "valence_spin_splitting_coefficient_α_eV_Å": 0, "conduction_spin_splitting_meV": 0, "conduction_spin_splitting_coefficient_α_eV_Å": 0}, "ground_state": {"method": "r²SCAN+rVV10", "program": "dft", "energy_above_hull_meV_per_atom": 177, "magnetic_order": "none"}, "notes_on_the_results": {"notes": ["Without the coupling, neither edge is a threefold level that lies clear of the other bands, so no split-off energy is given."]}, "run_times": {"this_property": ["r²SCAN single point, 2 runs (68 atoms): 8 s (3×3×3 k-mesh) and 10 s (81 k-points) on 16 vCPUs (AMD EPYC).", "r²SCAN single point with band energies, 2 runs (68 atoms, 3×3×3 k-mesh): 17 s (bands at 41 k-points) and 20 s (bands at 50 k-points) on 16 vCPUs (AMD EPYC).", "r²SCAN+SOC single point with band energies (68 atoms, 3×3×3 k-mesh, with a search for the band edges over many further k-points): 56 s on 16 vCPUs (AMD EPYC).", "Together these used 30 vCPU-minutes."]}}